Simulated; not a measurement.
{"formula": "HfTa5B4", "space_group": "P4/m", "property": "Bader charges", "method": {"name": "r²SCAN, with Bader's analysis of the density", "program": "our DFT code", "known_error": "In our tests on over 100 crystals, our DFT code's and VASP's mean charges of an element differed by 0.01 e in the median, and by about 0.3 e at most, in perchlorates, where our DFT code's match a calculation with all the electrons."}, "notes": ["Sites are numbered by element in the order of the structure's list, and are given only where an element's atoms differ by 0.05 e or more.", "A Bader charge is not an oxidation state: in a salt it's usually smaller, and in an alloy it also counts how the atoms share the space.", "Our own script averages the atoms' charges, and gives any maximum of the density on a bond between two like atoms of a non-metal or metalloid to those atoms.", "Electrons between the atoms, as in an electride, count as an atom's unless the density has a maximum there.", "The values leave out spin–orbit coupling."], "structure": {"cell": {"a": 6.234, "c": 3.298}, "sites": [["Hf", "1a", 0, 0, 0], ["Ta", "1c", 0.5, 0.5, 0], ["Ta", "4k", 0.179, 0.3272, 0.5], ["B", "4j", 0.107, 0.6057, 0]], "relaxed_in": "r²SCAN", "starting_structure": "a calculated one from the Alexandria database"}, "values": {"mean_charges_e": {"Hf": 1.08, "Ta": 0.89, "B": -1.38}, "charges_of_unlike_sites_e": {"Ta1": 0.57, "Ta2": 0.97}, "mean_basin_volumes_Å3": {"Hf": 13.2, "Ta": 14.1, "B": 11.2}}, "ground_state": {"method": "r²SCAN", "program": "our DFT code", "energy_above_hull_meV_per_atom": 67, "magnetic_order": "none"}, "run_times": {"this_property": ["Our DFT code, r²SCAN single point with Bader charges (10 atoms, 640 k-points): 86 s on 4 vCPUs (Intel Xeon)."]}}